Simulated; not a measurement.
{"formula": "Bi2Te2S", "space_group": "R-3m", "property": "surface energy and band edges", "of": {"face": "(0 0 0 1)", "termination": "Te, with Bi at 1.77 Å beneath it as cut"}, "method": {"name": "r²SCAN+rVV10 on a slab, with HSE06 for the band edges that are marked so", "program": "dft", "known_error": "In our tests on ten faces, ionisation energies were on average 0.4 eV off in HSE06 and 0.8 in r²SCAN, and up to 1.1 and 1.7 too low (MgO), and seven faces' affinities 0.3 and 0.4 eV off on average, and up to 0.9 and 1.2; the surface energy is untested."}, "notes": ["Layers, chains or molecules can stay where the learned potential left them, with forces under the limit, so the outer atoms' moves are unsure.", "The cut breaks no bond between nearest neighbours.", "The slab is bare and stoichiometric. A learned potential (PET-OMat) chose its cut and starting positions, from which r²SCAN+rVV10 relaxed it, with its middle held. A reconstruction may have been missed.", "The remaining notes are on the crystal's structure and ground state.", "The ground state's two gaps alone don't show whether spin–orbit coupling has inverted the bands.", "Without spin–orbit coupling, the gap in r²SCAN+rVV10 of a compound of Pb, Bi or Po can be far wider than the real one, as it is in PbTe and Bi₂Te₃.", "With spin–orbit coupling a gap in r²SCAN+rVV10 is usually too narrow, unless the bands are inverted, so it needn't be nearer the real one than the gap without."], "caution": "Some of these results are doubtful; see the notes after them.", "structure": {"cell": {"a": 4.256, "c": 30.54}, "sites": [["Bi", "6c", 0, 0, 0.3901], ["Te", "6c", 0, 0, 0.2185], ["S", "3a", 0, 0, 0]], "relaxed_in": "r²SCAN+rVV10", "starting_structure": "a measured one from the Crystallography Open Database", "slab": {"atoms": 15, "thickness_A": 30.5, "surface_cell": {"a": 4.26, "b": 4.26, "gamma": 120.0}}}, "values": {"surface_energy_J_per_m2": 0.15, "cleavage_energy_meV_per_A2": 18.5, "ionisation_energy_eV": 5.23, "electron_affinity_eV": 4.63, "ionisation_energy_hse06_eV": 5.35, "electron_affinity_hse06_eV": 4.56, "gap_at_face_eV": 0.6, "tensile_surface_stress_averaged_over_directions_N_per_m": 0.1, "outer_atoms_move_out_from_slab_middle_A": {"Te": -0.01}}, "ground_state": {"method": "r²SCAN+rVV10", "program": "dft", "energy_above_hull_meV_per_atom": 0, "magnetic_order": "none"}, "notes_on_the_results": {"notes": ["The values leave out spin–orbit coupling, which takes the crystal's gap from 0.60 to 0.19 eV, and can move both band edges. If it inverts the bands, the real face may have states that cross the gap.", "The remaining notes are on the crystal's structure and ground state.", "Learned potentials relaxed some other structures of this formula and put them higher, and DFT didn't calculate them, so one may still be lower."]}, "run_times": {"this_property": ["The learned potential PET-OMat, first guess at the structure, which DFT may not use (5 atoms): 16 s on 4 vCPUs (AMD EPYC).", "The learned potential PET-OMat, screening and relaxations of candidate slabs (at most 128 atoms, 14 faces): 2.1 min on 16 vCPUs (AMD EPYC).", "r²SCAN+rVV10 relaxation in a fixed cell, 2 runs (36 k-points, cell with vacuum): 18 s (15 atoms, 2 steps) and 20 s (10 atoms, 5 steps) on 16 vCPUs (AMD EPYC).", "r²SCAN+rVV10 single point, 4 runs: from 21 s (5 atoms, 196 k-points) to 64 s (15 atoms, 49 k-points, cell with vacuum) on 4 vCPUs (Intel Xeon), summing to 2.5 min.", "r²SCAN+rVV10 single point with band energies (15 atoms, 49 k-points, bands at 16 k-points, cell with vacuum): 11 s on 16 vCPUs (AMD EPYC).", "r²SCAN+rVV10 single point with band energies, 2 runs (5 atoms, bands at 1 k-point): 6 s (100 k-points) and 6 s (121 k-points) on 4 vCPUs (AMD EPYC).", "HSE06 single point with band energies (5 atoms, 100 k-points, bands at 3 k-points): 44 s on 16 vCPUs (Intel Xeon).", "HSE06 single point (10 atoms, 16 k-points, cell with vacuum): 18 s on 16 vCPUs (AMD EPYC).", "Together these used 75 vCPU-minutes."]}}